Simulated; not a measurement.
{"formula": "NH4AuI3", "space_group": "P-1", "property": "orbital make-up of the electronic states", "method": {"name": "r²SCAN+rVV10, with Löwdin's projections of the states", "program": "our DFT code", "known_error": "In our tests on 61 crystals, our DFT code and VASP agreed within 0.05 eV on a centre and 1 point on a share nine times in ten, but another choice of orbitals often changes a share by 10 to 60% of itself, and typically moves a centre by 0.1 eV, or by 0.3 for an early metal's d and 0.7 for a metal's p."}, "notes": ["Our DFT code projects the states on free atoms' orbitals, made orthogonal by Löwdin's method, and our own script averages over energy, so counts and shares are approximate.", "A shell's centre is the mean energy of the middle 80% of its filled states, over all its element's atoms, and its marks are the means around their 10% and 90% points. Its count includes its share of the bonds, so a formally empty shell has one too.", "What a shell has below the lowest energy that is counted, as in the 2s bands of N, O and F, is left out, so its count can be short.", "Energies are from the Fermi level, and states are counted down to −12 eV. A shell may have gaps between its marks, so its centre is a mean and needn't be a level. Weight in a distant band can pull a mark far out, and the centre too.", "Densities of states are of both spins, and are converged to about 5%, except beside narrow peaks and in dips. Those at the Fermi level are averaged over about 0.1 eV, so beside a steep edge they take in its tail.", "The rest of the states lies in shells that aren't named, such as most elements' outer s, or in no orbital, as between the atoms. Most metals' empty p shells aren't projected on, so their neighbours' counts and shares take in part of that weight.", "These states are calculated without spin–orbit coupling, which would split Au 5d and I 5p."], "caution": "The crystal's structure or ground state is in some doubt; see the notes after the results.", "values": {"filled_shells": {"N 2p": {"electrons_per_atom": 4.2, "centre_eV": -9.67, "lower_mark_eV": -9.8, "upper_mark_eV": -9.5}, "H 1s": {"electrons_per_atom": 0.5, "centre_eV": -9.67, "lower_mark_eV": -9.8, "upper_mark_eV": -7.7}, "Au 5d": {"electrons_per_atom": 9.5, "centre_eV": -3.87, "lower_mark_eV": -5.2, "upper_mark_eV": -2.0}, "I 5p": {"electrons_per_atom": 5.4, "centre_eV": -2.25, "lower_mark_eV": -4.7, "upper_mark_eV": -1.0}}, "states_at_the_fermi_level_per_eV_per_atom": 0.073, "mean_states_per_eV_per_atom_in_ranges_from_the_fermi_level": {"−1.5 to 0 eV": 0.44, "−0.3 to 0 eV": 0.071, "0 to 0.3 eV": 0.067, "0 to 1.5 eV": 0.074}, "shares_at_the_fermi_level_percent": {"I 5p": 69, "Au 5d": 23, "the rest": 8}, "states_at_the_fermi_level_per_eV_per_atom_of_its_element": {"N 2p": 0.001, "H 1s": 0.001, "Au 5d": 0.15, "I 5p": 0.15}}, "structure": {"cell": {"a": 4.718, "b": 7.266, "c": 11.226, "alpha": 89.81, "beta": 89.9, "gamma": 87.06}, "sites": [["N", "2i", 0.1655, 0.5491, 0.2492], ["H", "2i", 0.0479, 0.5877, 0.1748], ["H", "2i", 0.0514, 0.5881, 0.3244], ["H", "2i", 0.2017, 0.4082, 0.2495], ["H", "2i", 0.3521, 0.6148, 0.2479], ["Au", "1a", 0, 0, 0], ["Au", "1b", 0, 0, 0.5], ["I", "2i", 0.0111, 0.058, 0.2517], ["I", "2i", 0.3295, 0.2822, 0.5246], ["I", "2i", 0.3297, 0.2812, 0.9756]], "relaxed_in": "r²SCAN+rVV10", "starting_structure": "a calculated one from the Alexandria database"}, "ground_state": {"method": "r²SCAN+rVV10", "program": "our DFT code", "energy_above_hull_meV_per_atom": 8, "magnetic_order": "none"}, "notes_on_the_results": {"notes": ["Within 1.5 eV of the Fermi level the density of states, per eV and atom and averaged over about 0.1 eV, is highest (1.06) at −1.25 eV. It stays above half of that from −2.48 to −0.93 eV, which reaches beyond those 1.5 eV. Within 1.5 eV of the Fermi level it is lowest (0.002) at the upper end of that range.", "The remaining notes are on the crystal's structure and ground state.", "The crystal's structure is within 0.1 Å of space group P2_1/m.", "The crystal's relaxation began in space group P1 with 18 atoms in the primitive cell, and ended within 0.03 Å of the higher symmetry of space group P-1.", "The ground state's bands, in r²SCAN+rVV10, touch or overlap only slightly, and that functional can close a real gap."]}, "run_times": {"this_property": ["Our DFT code, r²SCAN+rVV10 single point with density of states (18 atoms, 160 k-points, 756-point k-mesh for the density of states): 2.0 min on 16 vCPUs (Intel Xeon)."]}}